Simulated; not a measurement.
{"formula": "CaAgScF6", "space_group": "P4_2nm", "property": "Raman spectrum", "method": {"name": "harmonic modes at Γ, from force constants, Born charges and Raman tensors by perturbation theory in r²SCAN, with Placzek's formula for a powder's areas at 532 nm and 300 K, off resonance", "program": "The DFT code, with our own scripts for the modes, their symmetries and their areas", "known_error": "In our tests on 40 insulators, half of 110 measured Raman lines were met within 1.4%, and nine in ten within 7%; the line of largest area was the one that is measured strongest in 8 of 10 crystals (whose spectra we took from memory), and no efficiency was set against a measured one."}, "notes": ["Strongest means of largest area. Widths aren't calculated, and a narrow line may stand taller.", "Only a few kinds of bond are examined in naming a mode's motion, so it may also stretch others.", "Polar modes are given at their transverse frequencies, with only the Raman area that is scattered within about 15 cm⁻¹ of those. Their longitudinal and oblique waves scatter at other frequencies, and are left out of the lines, the total and the shares.", "Stability away from Γ wasn't calculated.", "The remaining notes are on the crystal's structure and ground state.", "r²SCAN puts Cu's and Ag's filled d levels too high, so such a compound's gap is typically 1 to 2 eV too narrow, and can close."], "caution": "Some of these results are doubtful; see the notes after them.", "structure": {"cell": {"a": 5.17, "c": 10.36}, "sites": [["Ag", "2a", 0, 0, 0], ["Ca", "2a", 0, 0, 0.3291], ["Sc", "2a", 0, 0, 0.6652], ["F", "4c", 0.1759, 0.1759, 0.5127], ["F", "4c", 0.196, 0.196, 0.8029], ["F", "4c", 0.2245, 0.2245, 0.1786]], "relaxed_in": "r²SCAN", "starting_structure": "a calculated one from the Alexandria database"}, "values": {"lines_allowed_by_symmetry": 34, "strongest_line_cm-1": 515, "strongest_line_percent_of_area": 26, "strongest_line_efficiency_1e-9_per_cm_per_sr": 13, "total_efficiency_1e-9_per_cm_per_sr": 52, "lines": [{"frequency_cm-1": 28, "symmetry": "B1", "area_percent_of_strongest": null, "kinetic_energy_and_motion": "F 100%; turns ScF₆ groups"}, {"frequency_cm-1": 38, "symmetry": "E", "area_percent_of_strongest": null, "kinetic_energy_and_motion": "Ag 80%"}, {"frequency_cm-1": 58, "symmetry": "E", "area_percent_of_strongest": "<1", "kinetic_energy_and_motion": "F 55%, Sc 22%, Ca 21%; shifts ScF₆ groups"}, {"frequency_cm-1": 74, "symmetry": "B2", "area_percent_of_strongest": "<1", "kinetic_energy_and_motion": "Ag 80%"}, {"frequency_cm-1": 95, "symmetry": "E", "area_percent_of_strongest": "<1", "kinetic_energy_and_motion": "Ag 51%, F 39%"}, {"frequency_cm-1": 115, "symmetry": "E", "area_percent_of_strongest": 7, "kinetic_energy_and_motion": "F 77%; turns ScF₆ groups"}, {"frequency_cm-1": 126, "symmetry": "A1", "area_percent_of_strongest": "<1", "kinetic_energy_and_motion": "Ag 64%, F 21%"}, {"frequency_cm-1": 133, "symmetry": "B1", "area_percent_of_strongest": 9, "kinetic_energy_and_motion": "F 100%; bends ScF₆ groups"}, {"frequency_cm-1": 150, "symmetry": "E", "area_percent_of_strongest": "<1", "kinetic_energy_and_motion": "F 76%, Ca 19%; bends ScF₆ groups"}, {"frequency_cm-1": 167, "symmetry": "B2", "area_percent_of_strongest": "<1", "kinetic_energy_and_motion": "F 47%, Sc 34%; shifts ScF₆ groups"}, {"frequency_cm-1": 168, "symmetry": "E", "area_percent_of_strongest": 21, "kinetic_energy_and_motion": "F 70%, Ca 23%; bends ScF₆ groups"}, {"frequency_cm-1": 190, "symmetry": "E", "area_percent_of_strongest": 31, "kinetic_energy_and_motion": "F 71%, Sc 19%"}, {"frequency_cm-1": 193, "symmetry": "B2", "area_percent_of_strongest": "<1", "kinetic_energy_and_motion": "F 55%, Ca 36%"}, {"frequency_cm-1": 224, "symmetry": "B1", "area_percent_of_strongest": 12, "kinetic_energy_and_motion": "F 100%; bends ScF₆ groups"}, {"frequency_cm-1": 230, "symmetry": "E", "area_percent_of_strongest": 43, "kinetic_energy_and_motion": "F 87%; bends ScF₆ groups"}, {"frequency_cm-1": 238, "symmetry": "A1", "area_percent_of_strongest": 16, "kinetic_energy_and_motion": "F 82%, Ca 16%; bends ScF₆ groups"}, {"frequency_cm-1": 255, "symmetry": "E", "area_percent_of_strongest": 49, "kinetic_energy_and_motion": "F 86%; bends ScF₆ groups"}, {"frequency_cm-1": 257, "symmetry": "B2", "area_percent_of_strongest": 4, "kinetic_energy_and_motion": "F 79%; bends ScF₆ groups"}, {"frequency_cm-1": 263, "symmetry": "A1", "area_percent_of_strongest": 4, "kinetic_energy_and_motion": "F 74%, Ca 23%; bends ScF₆ groups"}, {"frequency_cm-1": 280, "symmetry": "E", "area_percent_of_strongest": 4, "kinetic_energy_and_motion": "Ca 53%, F 32%"}, {"frequency_cm-1": 297, "symmetry": "E", "area_percent_of_strongest": "<1", "kinetic_energy_and_motion": "F 46%, Ca 39%"}, {"frequency_cm-1": 301, "symmetry": "A1", "area_percent_of_strongest": 13, "kinetic_energy_and_motion": "F 46%, Ca 36%, Sc 18%"}, {"frequency_cm-1": 320, "symmetry": "B2", "area_percent_of_strongest": "<1", "kinetic_energy_and_motion": "F 86%; bends ScF₆ groups"}, {"frequency_cm-1": 343, "symmetry": "A1", "area_percent_of_strongest": 10, "kinetic_energy_and_motion": "F 79%, Sc 19%; bends ScF₆ groups"}, {"frequency_cm-1": 381, "symmetry": "E", "area_percent_of_strongest": 13, "kinetic_energy_and_motion": "F 82%; stretches Sc–F antisymmetrically"}, {"frequency_cm-1": 386, "symmetry": "B2", "area_percent_of_strongest": 4, "kinetic_energy_and_motion": "F 78%, Ca 21%; bends ScF₆ groups"}, {"frequency_cm-1": 393, "symmetry": "A1", "area_percent_of_strongest": 33, "kinetic_energy_and_motion": "F 99%; stretches Sc–F antisymmetrically"}, {"frequency_cm-1": 399, "symmetry": "B2", "area_percent_of_strongest": "<1", "kinetic_energy_and_motion": "F 95%; stretches Sc–F antisymmetrically"}, {"frequency_cm-1": 432, "symmetry": "E", "area_percent_of_strongest": 2, "kinetic_energy_and_motion": "F 64%, Sc 34%; stretches Sc–F antisymmetrically"}, {"frequency_cm-1": 436, "symmetry": "E", "area_percent_of_strongest": 1, "kinetic_energy_and_motion": "F 63%, Sc 37%; stretches Sc–F antisymmetrically"}, {"frequency_cm-1": 446, "symmetry": "A1", "area_percent_of_strongest": 7, "kinetic_energy_and_motion": "F 64%, Sc 35%; stretches Sc–F antisymmetrically"}, {"frequency_cm-1": 509, "symmetry": "B2", "area_percent_of_strongest": 1, "kinetic_energy_and_motion": "F 86%; stretches Sc–F"}, {"frequency_cm-1": 515, "symmetry": "A1", "area_percent_of_strongest": 100, "kinetic_energy_and_motion": "F 98%; stretches Sc–F symmetrically"}, {"frequency_cm-1": 560, "symmetry": "B2", "area_percent_of_strongest": "<1", "kinetic_energy_and_motion": "F 62%, Sc 33%; stretches Sc–F antisymmetrically"}], "optical_modes_by_where_symmetry_allows_them": {"Raman": "3B1 + 9B2", "Raman and infrared": "8A1 + 14E", "neither Raman nor infrared": "3A2"}, "mean_electronic_permittivity": 2.31}, "ground_state": {"method": "r²SCAN", "program": "dft", "energy_above_hull_meV_per_atom": 41, "magnetic_order": "none"}, "notes_on_the_results": {"notes": ["Its lines under 50 cm⁻¹ aren't counted among the strongest, in the shares or in the efficiencies. They lie close to the laser's own line, and their areas go nearly as the inverse square of an unsure frequency. As calculated, and in percent of the strongest line above 50 cm⁻¹, those areas are under 1 at 28 and 1 at 38 cm⁻¹.", "In the vibration at 515 cm⁻¹, with the largest move of an atom taken as 0.1 Å, the first-order changes of length include +0.05 to +0.11 Å for Sc–F (2.02 to 2.04 Å long) and −0.09 to −0.01 Å for Ca–F (2.24 to 2.30 Å long, and changing most at 2.24).", "For the three strongest lines above 50 cm⁻¹, the sites with at least 15% of the kinetic energy are: F2 (43%), F3 (38%) and F1 (17%) in the A1 line at 515 cm⁻¹; F1 (67%) and F3 (17%) in the E line at 255 cm⁻¹; F3 (57%) and F2 (28%) in the E line at 230 cm⁻¹. An element's sites are numbered in the structure's order."]}, "run_times": {"this_property": ["r²SCAN DFPT Γ-point phonons, permittivity and Born charges with their ground state (18 atoms, 75 k-points, further k-points of its own for the field's response): 99 s on 16 vCPUs (Intel Xeon).", "r²SCAN DFPT Raman tensors and χ⁽²⁾ with their ground state (18 atoms, 18 k-points, 32-point k-mesh for the density and further k-points of its own for the field's response): 3.1 min on 16 vCPUs (Intel Xeon).", "Together these used 76 vCPU-minutes."]}}